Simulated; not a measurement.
{"material": "amorphous In₁₅S₈₅", "nominal_atomic_percent": {"In": 15.0, "S": 85.0}, "how_its_cells_were_made": "A learned potential (a NEP) cooled 6 melts of about 100 atoms (starting temperature 1200 K) at 0.7 to 2.1 K/ps, under 0.3 GPa, and another, PET-MAD, annealed them. VASP, in r²SCAN+rVV10 without spin, then relaxed each glass's atoms and volume at 0 K. The melts were cooled under a load, which was chosen to bring six trial glasses near their measured densities. So fast a quench leaves more disorder than a real glass has, and the composition may really crystallise or unmix.", "cell": "Number 6 of 6. One cell's values scatter about the glass's.", "atoms_in_the_cell": {"In": 14, "S": 83}, "structure": {"method": "A learned potential's quench, last relaxed in r²SCAN+rVV10 by our DFT code.", "cubic_cell_side_angstrom": 13.65, "positions_angstrom": {"In": [[11.23, 0.76, 3.72], [10.43, 13.64, 0.11], [9.99, 3.26, 1.39], [6.55, 0.34, 12.42], [6.38, 10.13, 12.23], [10.79, 10.95, 2.55], [12.29, 11.08, 6.33], [9.56, 4.82, 4.76], [9.35, 2.33, 11.25], [7.33, 11.6, 1.57], [9.99, 13.27, 9.55], [9.39, 7.84, 1.29], [4.12, 12.02, 0.37], [10.29, 10.14, 12.3]], "S": [[1.78, 11.86, 1.03], [3.29, 4.12, 8.69], [4.07, 11.8, 3.93], [4.51, 11.63, 8.22], [4.14, 6.81, 13.12], [12.59, 7.57, 3.35], [1.05, 7.54, 9.46], [5.15, 4.55, 8.01], [1.15, 0.15, 1.03], [0.82, 2.35, 10.67], [0.87, 3.79, 0.02], [5.77, 13.61, 1.33], [4.82, 12.3, 11.64], [7.76, 0.54, 10.1], [5.34, 3.26, 4.72], [7.75, 2.71, 7.08], [12.49, 11.99, 4.02], [1.34, 6.82, 1.13], [7.37, 5.67, 5.6], [11.14, 6.36, 5.97], [0.42, 9.26, 8.74], [2.69, 10.88, 5.47], [4.16, 6.97, 5.16], [0.13, 9.12, 6.67], [3.95, 13.31, 7.44], [5.8, 12.03, 4.82], [8.53, 1.67, 0.0], [1.8, 3.7, 11.79], [11.32, 0.57, 11.39], [7.7, 7.7, 5.51], [10.52, 2.82, 9.02], [1.79, 2.57, 3.36], [8.48, 8.46, 12.69], [10.98, 7.87, 4.66], [5.66, 0.27, 5.94], [12.17, 8.37, 12.08], [9.32, 13.03, 2.59], [10.19, 10.7, 9.78], [9.25, 3.93, 7.85], [11.91, 1.61, 1.43], [5.0, 9.2, 10.37], [5.0, 4.84, 1.84], [4.53, 7.8, 3.35], [8.16, 10.17, 9.6], [9.94, 13.46, 6.99], [8.6, 9.7, 2.8], [3.92, 6.2, 11.17], [8.15, 8.26, 8.89], [5.45, 9.95, 0.91], [11.9, 8.59, 1.73], [9.31, 2.56, 3.84], [3.83, 10.0, 6.77], [9.5, 5.64, 12.37], [11.71, 11.47, 0.2], [0.0, 5.64, 0.08], [5.93, 6.62, 2.37], [2.37, 5.92, 4.64], [6.19, 2.7, 8.38], [12.84, 3.54, 5.23], [13.02, 6.18, 9.8], [7.68, 5.01, 13.03], [10.83, 4.07, 12.63], [2.18, 0.7, 10.94], [2.01, 3.76, 7.1], [8.81, 11.85, 6.51], [7.03, 3.9, 11.28], [9.5, 5.6, 2.28], [0.09, 3.75, 3.34], [1.19, 0.64, 3.11], [9.97, 10.15, 6.49], [1.15, 12.42, 8.51], [4.33, 1.49, 4.91], [5.44, 7.21, 10.21], [1.47, 5.66, 6.41], [2.47, 7.96, 13.52], [6.11, 3.42, 2.8], [12.85, 12.87, 7.97], [1.15, 12.66, 10.58], [11.53, 7.39, 10.4], [12.61, 1.58, 5.64], [8.24, 11.88, 12.84], [5.54, 2.7, 11.94], [6.86, 8.41, 7.22]]}}, "density": {"method": "The volume that VASP's r²SCAN+rVV10 gave after the learned potential's quench.", "known_error": "It was about 4% under the measured density in 32 chalcogenide glasses and films.", "g_per_cm3": 2.79}, "thermal_conductivity": {"method": "Calculated by the harmonic theory of Allen and Feldman, in r²SCAN+rVV10 without spin, by our plane-wave PAW DFT code. That relaxed the cell's atoms again at its volume, to 0.003 eV/Å, and found its force constants by perturbation theory, at 300 eV and Γ. They were interpolated to 4×4×4 wavevectors. The long-ranged forces of the Born charges are left out in this cell, where the filled and empty levels at that k-point, which may be a defect's, lie within 0.5 eV, and the levels there are smeared by 0.05 eV. A mode's diffusivity sums its couplings to the others by the heat flux, and we gave that sum's delta function a Gaussian's standard deviation of 0.64 meV, which is four spacings of the lower half of the modes. The modes have Bose–Einstein statistics, and the structure is frozen at every temperature. Anharmonicity, the long free paths of sound waves, any electrons' heat and a film's interfaces are left out.", "known_error": "It usually reads low, and it failed its check on changes. For about 35 chalcogenide glasses and films at room temperature, it gave a median of about 0.75 of the measured value, and 0.6 to 1.15 for eight in ten. Most bulk selenides read about 0.7, as did Ge₂Sb₂Te₅, the best-measured film, while one laboratory's films and two Te-rich glasses mostly read high. It followed the changes among bulk Ge–Ga–Se glasses, but among like tellurides it did worse than assuming none. Other temperatures are unchecked, and many such glasses soften or crystallise below 600 K.", "cautions": ["Some of these results are doubtful; see the notes after them."], "at_300_k_w_per_m_k": 0.17, "along_x_y_and_z_at_300_k_w_per_m_k": [0.132, 0.211, 0.168], "by_temperature_w_per_m_k": {"100 K": 0.146, "150 K": 0.159, "200 K": 0.165, "250 K": 0.169, "300 K": 0.17, "400 K": 0.172, "500 K": 0.173, "600 K": 0.174}, "notes_on_the_results": {"cautions": ["In this cell, some interpolated modes away from Γ are imaginary, and are left out."]}}, "notes_on_the_results": {"remarks": ["1 of the 6 melts showed Bragg peaks at first, and ended amorphous only when cooled again, faster."]}, "run_times": ["r²SCAN+rVV10 relaxation, perturbation theory and Allen–Feldman sums in our DFT code (97 atoms): 416 s on 16 vCPUs (AMD EPYC)."]}